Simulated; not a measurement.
{"formula": "Zr3V2Ga3", "space_group": "P6_3/mcm", "property": "relaxed structure and formation energy", "method": {"name": "r²SCAN", "program": "dft", "known_error": "On magnetic metals in our tests, it missed measured formation enthalpies by 0.08 eV per atom and volumes by 2% on average. Its competing phases and elements may have used any of our builds. Put on one zero, their energies agreed within 0.13 meV per atom in nine of ten, but about one magnetic run in fifty ended in another state."}, "notes": ["A learned potential took the relaxation's first steps, and DFT finished it. No distortion of lower symmetry was looked for, except any that an order of spins or orbitals brings, so the crystal may be unstable against one.", "The hull is built from a list of measured and predicted phases of these elements, in the same method. Most of those were relaxed by a learned potential and then loosely by DFT, which in a few left the potential's cell as it was.", "In our tests the cohesive energies of 22 transition metals missed by 0.4 eV per atom on average, and a compound carries its elements' errors in proportion.", "The states at the Fermi level are averaged over about 0.1 eV.", "The formation energy is relative to ω-Zr (lower in r²SCAN than its usual form), bcc V and α-Ga.", "Our list of phases has no other structure of this formula, so none was compared.", "r²SCAN can give a metal moments that are too large, or that the real one lacks, and can choose the wrong order."], "caution": "Some of these results are doubtful; see the notes after them.", "values": {"formation_energy_eV_per_atom": -0.516, "energy_above_hull_meV_per_atom": 27, "cohesive_energy_eV_per_atom": 4.88, "band_gap_eV": 0.0, "states_at_fermi_level_per_eV_per_atom": 0.51, "unenhanced_sommerfeld_coefficient_mJ_per_K2_per_mol_of_atoms": 1.21, "density_g_per_cm3": 6.8, "volume_Å3_per_atom": 17.85, "magnetic_order": "antiferromagnetic", "kind_of_order_is_decided_in_this_method": true, "net_moment_μB_per_formula_unit": 0.0, "dimensions_of_bonding": 3, "is_polar": false, "nearest_neighbours_Å": {"V–V": 2.66, "V–Ga": 2.75, "Zr–Ga": 2.76}, "neighbours": {"Zr": "5 Ga (2 at 2.76, 1 at 2.77 and 2 at 2.93 Å), 4 V at 3.30 Å and 6 Zr (4 at 3.30 and 2 at 3.37 Å)", "V": "2 V at 2.66 Å, 6 Ga at 2.75 Å and 6 Zr at 3.30 Å", "Ga": "4 V at 2.75 Å, 5 Zr (2 at 2.76, 1 at 2.77 and 2 at 2.93 Å) and 2 Ga at 3.09 Å"}, "lowest_mixture_of_other_formulas": [{"formula": "ZrGa", "space_group": "I4_1/amd", "share_of_atoms": 0.75, "formation_energy_eV_per_atom": -0.724, "structure_is_from": "the Materials Project"}, {"formula": "V", "share_of_atoms": 0.25}], "energy_above_that_mixture_meV_per_atom": 27}, "structure": {"cell": {"a": 7.868, "c": 5.329}, "sites": [["Zr", "6g", 0.2475, 0, 0.25], ["V", "4d", "1/3", "2/3", 0], ["Ga", "6g", 0.599, 0, 0.25]], "relaxed_in": "r²SCAN", "before_relaxation": {"source": "a guess, made by putting other elements into a known structure and scaling its cell", "space_group": "P6_3/mcm", "cell": {"a": 7.764, "c": 5.339}, "sites": [["Zr", "6g", 0.2475, 0, 0.25], ["V", "4d", "1/3", "2/3", 0], ["Ga", "6g", 0.6028, 0, 0.25]]}}, "notes_on_the_results": {"notes": ["In its magnetic order, a distortion shifts atoms by up to 0.03 Å, which is averaged out in the structure that is given."]}, "run_times": {"relaxation_and_ground_state": ["The learned potential PET-OMat, first guess at the structure, which DFT may not use (16 atoms): 8 s on 4 vCPUs (AMD EPYC).", "r²SCAN single point, 6 runs (16 atoms): from 9 s (175 k-points, light settings) to 28 s (200 k-points, spin-polarised, light settings) on 4 vCPUs (AMD EPYC), summing to 2.0 min.", "r²SCAN single point, 15 runs (spin-polarised): from 11 s (16 atoms, 175 k-points, light settings) to 82 s (32 atoms, 168 k-points) on 16 vCPUs, summing to 8.4 min.", "r²SCAN relaxation, 2 runs (spin-polarised): 27 s (16 atoms, 175 k-points, 6 steps) and 64 s (32 atoms, 105 k-points, 5 steps) on 16 vCPUs (AMD EPYC).", "r²SCAN single point with band energies (32 atoms, 168 k-points, bands at 104 k-points, spin-polarised): 1.9 min on 16 vCPUs (AMD EPYC).", "Together these used 3.3 vCPU-hours."]}}